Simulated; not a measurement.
{"formula": "CrNi4Pt7", "space_group": "P-1", "property": "Bader charges", "method": {"name": "r²SCAN, with Bader's analysis of the density", "program": "our DFT code", "known_error": "In our tests on over 100 crystals, our DFT code's and VASP's mean charges of an element differed by 0.01 e in the median, and by about 0.3 e at most, in perchlorates, where our DFT code's match a calculation with all the electrons."}, "notes": ["A Bader charge is not an oxidation state: in a salt it's usually smaller, and in an alloy it also counts how the atoms share the space.", "Our own script averages the atoms' charges, and gives any maximum of the density on a bond between two like atoms of a non-metal or metalloid to those atoms.", "Electrons between the atoms, as in an electride, count as an atom's unless the density has a maximum there.", "The values leave out spin–orbit coupling.", "The remaining notes are on the crystal's structure and ground state.", "r²SCAN puts the magnetic metals Cr, Fe and Co too low in energy beside many of their compounds, so one that has been made can seem unstable, most of all where that element is among its competing phases.", "r²SCAN can give a metal moments that are too large, or that the real one lacks, and can choose the wrong order."], "values": {"mean_charges_e": {"Cr": 1.15, "Ni": 0.41, "Pt": -0.4}, "mean_basin_volumes_Å3": {"Cr": 9.4, "Ni": 10.3, "Pt": 16.5}}, "structure": {"cell": {"a": 4.722, "b": 5.37, "c": 7.079, "alpha": 77.77, "beta": 71.35, "gamma": 89.19}, "sites": [["Cr", "1a", 0, 0, 0], ["Ni", "2i", 0.1638, 0.4156, 0.3344], ["Ni", "2i", 0.3446, 0.8319, 0.6628], ["Pt", "1c", 0, 0.5, 0], ["Pt", "2i", 0.1685, 0.9151, 0.343], ["Pt", "2i", 0.3219, 0.3319, 0.6612], ["Pt", "2i", 0.4888, 0.7493, 0.9991]], "relaxed_in": "r²SCAN", "starting_structure": "a calculated one from the Alexandria database"}, "ground_state": {"method": "r²SCAN", "program": "our DFT code", "energy_above_hull_meV_per_atom": 67, "magnetic_order": "ferrimagnetic"}, "run_times": {"this_property": ["Our DFT code, r²SCAN single point with Bader charges (12 atoms, 540 k-points, spin-polarised): 5.9 min on 16 vCPUs (Intel Xeon)."]}}